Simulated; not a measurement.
{"formula": "EuZr(AsO4)2", "space_group": "C2/m", "property": "band gap", "method": {"name": "HSE06, without phonons or spin–orbit coupling", "program": "our DFT code", "known_error": "In our tests on three rock-salt chalcogenides of divalent europium, HSE06's gap was 1 to 1.5 eV narrower than the measured one, and we have no test on its other compounds."}, "notes": ["Whether the gap is direct is judged in the zone of the magnetic cell, which is twice as large as the crystal's primitive cell and folds its bands.", "With divalent europium this gap depends on the code: VASP's is usually about 0.3 eV narrower than our DFT code's.", "HSE06 with spin–orbit coupling isn't set up here for magnets.", "The remaining notes are on the crystal's structure and ground state.", "r²SCAN can make the volume of a compound of divalent Eu 5% too small.", "Going by its formulas, the lowest mixture of competing phases holds more trivalent Eu than the crystal does. r²SCAN binds that ion too weakly, and so puts the crystal too low against that mixture, by up to about 50 meV per atom.", "r²SCAN can choose the wrong magnetic order in a metal."], "caution": "The crystal's structure or ground state is in some doubt; see the notes after the results.", "structure": {"cell": {"a": 8.436, "b": 5.63, "c": 7.51, "beta": 92.01}, "sites": [["Eu", "2a", 0, 0, 0], ["Zr", "2c", 0, 0, 0.5], ["As", "4i", 0.3667, 0, 0.7304], ["O", "4i", 0.2389, 0, 0.5532], ["O", "4i", 0.2905, 0, 0.9301], ["O", "8j", 0.0197, 0.251, 0.291]], "relaxed_in": "r²SCAN", "starting_structure": "a guess, made by putting other elements into another crystal's structure, and relaxing or resizing it with learned potentials"}, "values": {"band_gap_eV": 1.58, "gap_type": "direct", "least_direct_gap_eV": 1.58, "band_gap_with_spin_orbit_eV": null}, "ground_state": {"method": "r²SCAN", "program": "our DFT code", "energy_above_hull_meV_per_atom": 75, "band_gap_eV": 0.0, "magnetic_order": "antiferromagnetic", "kind_of_order_is_decided_in_this_method": false}, "notes_on_the_results": {"notes": ["The structure was relaxed as a metal's, since r²SCAN leaves it no gap.", "The remaining notes are on the crystal's structure and ground state.", "The magnetic order is undecided, since the lowest states are too close to rank with confidence.", "r²SCAN puts europium's filled 4f states too high, which often closes a gap. In that functional the crystal's electrons nearly fill whole bands, so the real one may well be a semiconductor."]}, "run_times": {"this_property": ["Our DFT code, HSE06 single point with band energies (24 atoms, 54 k-points, bands at 9 k-points, spin-polarised): 38 s on 32 vCPUs (AMD EPYC)."]}}